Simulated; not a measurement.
{"formula": "Li2HgAlF8", "space_group": "Cmmm", "property": "magnetic ordering temperature, exchange couplings and magnons", "method": {"name": "r²SCAN linear response, with a classical Monte Carlo", "program": "The DFT code and UppASD 6.0.2", "known_error": "Our tests had too few crystals with such spins to give its error."}, "notes": ["The spins are turned slightly, with all the electrons free to relax, and the energy is mapped on E = −Σ J e·e over pairs of unit vectors, so a positive J favours parallel spins.", "The response is on a k-mesh of 128 points, with 252 empty bands and a smearing of 0.05 eV.", "The Curie–Weiss temperature is much rougher than an ordering temperature, and can have the wrong sign where couplings compete.", "An element's sites are numbered as they come in the structure.", "The values leave out spin–orbit coupling.", "The remaining notes are on the crystal's structure and ground state.", "r²SCAN can choose the wrong magnetic order, or give one to a crystal that really has none."], "caution": "Some of these results are doubtful; see the notes after them.", "values": {"neel_temperature_K": null}, "structure": {"cell": {"a": 6.368, "b": 6.497, "c": 6.444}, "sites": [["Li", "4k", 0, 0, 0.2884], ["Hg", "2b", 0.5, 0, 0], ["Al", "2c", 0.5, 0, 0.5], ["F", "4g", 0.1827, 0, 0], ["F", "4h", 0.2204, 0, 0.5], ["F", "8n", 0, 0.306, 0.2929]], "relaxed_in": "r²SCAN", "starting_structure": "a calculated one from the Alexandria database"}, "ground_state": {"method": "r²SCAN", "program": "dft", "energy_above_hull_meV_per_atom": 29, "magnetic_order": "antiferromagnetic"}, "notes_on_the_results": {"notes": ["None of the figures below is given as a value, since its spins lie on molecules or small clusters, whose atoms turn together, and the model takes each atom for a spin of its own.", "In this calculation it is an insulator. Its spins are Hg 0.46 and F1 0.15 μB, with what they induce around them.", "The chief couplings in meV, each with the first atom's number of such neighbours and how their spins lie: Hg–F1 +75.5 (2 at 2.02 Å, parallel), +0.02 (4 at 3.45 Å, half opposed), −2.6 (2 at 4.35 Å, opposed), −0.15 (4 at 6.75 Å, opposed); F1–F1 +5.1 (1 at 2.33 Å, opposed), −0.09 (2 at 3.36 Å, half opposed), +2.1 (1 at 4.04 Å, parallel); Hg–Hg −9.4 (2 at 6.37 Å, opposed).", "All of one atom's couplings add up to: Hg +181, F1 +80.2 meV. In such a sum each counts as positive where it favours this order. The model fades them out between 7 and 14 Å, and each sum is of the faded ones, though the chief couplings are given whole. In the model, parallel spins lie 11 meV per spin above this order, with the structure held.", "This order isn't quite stable in the model, but cooling it in UppASD finds nothing that is lower by a thousandth of its energy.", "In a classical Monte Carlo (UppASD) it orders at 30 K, against 480 K in mean field. Its couplings of over a twentieth of the strongest join the spins only into chains. The Monte Carlo's figure then rests on what little holds the order together, and on the shape of the sample that was simulated, so it isn't given as a value. Whether and where the real crystal orders would also depend on quantum fluctuations and on the anisotropy, which is left out. The Curie–Weiss temperature is +244 K for these classical spins.", "Magnons, by UppASD's linear spin-wave theory without anisotropy: their band is 1710 meV wide, and long waves travel at 82 km/s in the fastest direction. The long waves' speed in the slowest direction couldn't be settled. The highest magnons lie above this calculation's gap of about 0.64 eV, though the theory assumes that they lie far below the electrons' own excitations. So their bandwidth may be far too high.", "With the same couplings, quantum spins that all had one S would have mean-field and Curie–Weiss temperatures (S + 1)/S times as large as these classical ones. But the model's moments differ in size, and if the real spins do too, no such factor holds.", "The remaining notes are on the crystal's structure and ground state.", "Where a spin is spread over several atoms, as here, the gap in r²SCAN was typically about half of HSE06's in our tests."]}, "run_times": {"this_property": ["r²SCAN single point (24 atoms, 54 k-points, spin-polarised, light settings): 4 s on 16 vCPUs (AMD EPYC).", "r²SCAN single point with exchange couplings (24 atoms, 128 k-points, spin-polarised): 25 min on 16 vCPUs (Intel Xeon).", "UppASD, classical Heisenberg Monte Carlo temperature scan with the model's ground state and spin waves (6 spins and 768 couplings per cell, supercells of some thousands of spins): 42 s on 16 vCPUs (AMD EPYC).", "Together these used 6.9 vCPU-hours."]}}